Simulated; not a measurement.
{"formula": "Sc3GaO", "space_group": "P6_3/mmc", "property": "magnetic moments under pressure", "method": {"name": "r²SCAN, from cells of slightly less and more volume with the shape and atoms relaxed, at 0 K", "program": "dft", "known_error": "In our tests of r²SCAN on three strongly magnetic metals, the net moment's fall with pressure was within 12% of the measured one in two of them, but three times too small in YFe₂, and in 29 crystals whose d ln m/d ln V was 1 or more, another meta-GGA found no magnetic order in half, and typically differed by a factor of two in the rest."}, "notes": ["The remaining notes are on the crystal's structure and ground state.", "r²SCAN can give a metal moments that are too large, or that the real one lacks, and can choose the wrong order."], "values": {"log_moment_slope_with_log_volume": 2.3, "hydrostatic_bulk_modulus_GPa": 94.5}, "structure": {"cell": {"a": 6.114, "c": 5.132}, "sites": [["Sc", "6h", 0.8315, 0.663, 0.25], ["Ga", "2c", "1/3", "2/3", 0.25], ["O", "2a", 0, 0, 0]], "relaxed_in": "r²SCAN", "starting_structure": "a calculated one from the Alexandria database"}, "ground_state": {"method": "r²SCAN", "program": "dft", "energy_above_hull_meV_per_atom": 28, "magnetic_order": "ferromagnetic"}, "notes_on_the_results": {"notes": ["With 2% less and more volume (steps of 0.02 in ln V), and the shape and atoms relaxed, in the same magnetic order, the pressure changes by +1.97 and −1.81 GPa, which is a bulk modulus of 94.5 GPa. Each 1% of volume changes a by 0.33% and c by 0.34%.", "The integral of the spin density's size, which is 0.29 μB per atom, changes by −4.47% when squeezed and by +4.73% when stretched, so d ln m/d ln V is 2.30. The net moment changes by −0.054 and +0.057 μB per formula unit.", "The remaining notes are on the crystal's structure and ground state.", "The crystal lies 28 meV per atom above another structure of this formula, one from OQMD in space group Pm-3m."]}, "run_times": {"this_property": ["r²SCAN relaxation in a fixed cell, 5 runs (10 atoms, 640 k-points, spin-polarised): from 10 s (3 steps) to 14 s (2 steps) on 16 vCPUs, summing to 56 s."]}}